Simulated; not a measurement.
{"material": "ZrO2 with La on 12.5% of the cation sites and compensating vacancies on 3.12% of the O sites, as a (001) film at +2% biaxial strain", "wanted": "its permittivity, stiffness and piezoelectric constants", "series": ["ZrO2 with 2n La on cation sites and n anion vacancies, in a cell of 32 formula units, as a (001) film at +2% strain: the number n changes", "Fluorite oxides with 4 La on cation sites and 2 anion vacancies, in a cell of 32 formula units, as a (001) film at +2% strain: the host changes", "ZrO2 with 4 X on cation sites and 2 anion vacancies, in a cell of 32 formula units, as a (001) film at +2% strain: the element X changes", "ZrO2 with 4 La on cation sites and 2 anion vacancies, in a cell of 32 formula units, as a (001) film: the strain changes"], "method": "Plane-wave PAW DFT in our DFT code, at 0 K, in a neutral periodic cell of 32 formula units, Zr28La4O62, with a smooth cutoff centred at 570 eV (510 in HSE06). Structures were searched with the learned potential PET-MAD, and relaxed on the forces of r²SCAN+rVV10. The cations are in one fixed quasi-random arrangement. Vacancies and guest anions are on the lowest sites that a search of each stress-free phase found. The search for the tetragonal phase leans against forms in which Hf and Zr lose their eighth bond, so such a form can lie lower. The film is a bulk cell with no surfaces, whose plane is held at this strain from the same composition's stress-free polar phase (positive is tensile). It can stretch and shear out of that plane. The other phases are clamped to that plane, each in the lowest of the orientations that fit it best. One that wasn't found may last in an orientation that fits less well. Values in r²SCAN, PBEsol and LDA are each relaxed again in that functional, on its own lattice. Gaps are between the last filled and the first empty level on four k-points that include Γ, after a search for lower electronic states, and HSE06's are on the r²SCAN+rVV10 structures. Optical permittivities and Born charges are by perturbation theory, on k-points that our DFT code refines. The ions' harmonic response, the stiffness and the Berry phases are by finite differences on the k-point (¼, ¼, ¼).", "definitions": "Permittivities are relative and at fixed strain, stiffnesses are at fixed field, and piezoelectric constants are the proper ones. All are those of one domain, with no part from moving walls, hopping defects or a change of phase. Axes 1, 2 and 3 are x, y and z, which lie along or near each cell's a, b and c. In the polar phase a is the long axis, and c points along the polarisation as counted from the fluorite structure. The tetragonal phase has a cell like the fluorite's, and its fourfold axis is that of its largest shift, which is usually a. d33f is along the normal of the film, with the plane across it clamped. A mean is a third of the trace. Stiffnesses are the slopes of the stress in the strained state, and C13 is that of σ3. The effective polar frequency is that at which one vibration with all the Born charges' strength would give the ions' part of the permittivity. The shifts are means along axis 3, for a field or a strain along it, and linearity is tested only there. Coordinations are Hoppe's effective ones.", "known_errors": ["Mean errors of r²SCAN+rVV10 against measurements at room temperature, with marks that were set beforehand: monoclinic and polar fluorites' static permittivity, 17% on 4 values (mark 25%); bulk yttria-stabilised zirconia's static permittivity, 21% on 4 values (mark 20%) and 44% on 1 change with doping, which misses; doped tetragonal and cubic films' static permittivity, 41% on 6 values (mark 25%), which misses; yttria-stabilised zirconia's optical permittivity, 9% on 1 value (mark 10%).", "For HfO2 and its alloys alone, the sizes were off by these amounts: static permittivity −31 to +145% (8 values).", "For ZrO2 and its alloys alone, the sizes were off by these amounts: static permittivity −11 to +27% (6 values); optical permittivity +9% (1 value).", "Laboratories differ by up to about half on these permittivities. Stiffnesses, piezoelectric constants, strained films and uncompensated vacancies weren't checked against measurements.", "Against denser k-meshes, in one or two doped cells, the semilocal permittivities, stiffnesses and e33 moved by 0.2% at most, and the shears' e by under 2%, but the one k-point splits tetragonal HfO2's two equal principal values by up to 6%.", "In 16 polar cells VASP, along our DFT code's patterns of shifts, differed on average by 2.9% in the ions' part of ε33, 3.7% in e33 and 0.6% in C33.", "In 3 doped hafnias, the standard deviation between two or three quasi-random arrangements was 0 to 2% in the monoclinic phase's mean static permittivity, 1 to 5% in the polar one's, 18 to 39% in the tetragonal one's and 7 to 43% in e33.", "In 5 doped zirconias, the standard deviation between two or three quasi-random arrangements was 0 to 1% in the monoclinic phase's mean static permittivity, 1 to 10% in the polar one's, 2 to 7% in the tetragonal one's and 3 to 32% in e33."], "doubts": ["Some of these results are doubtful; see the notes after them."], "phases": {"polar orthorhombic (Pca2₁)": {"mean_static_permittivity": {"r²SCAN+rVV10": 35.2, "r²SCAN": 36.7, "PBEsol": 38.9, "LDA": 34.5}, "static_permittivity_normal_to_the_film": {"r²SCAN+rVV10": 44.3, "r²SCAN": 46.3, "PBEsol": 50.6, "LDA": 42.8}, "static_permittivity_11_22_33": {"r²SCAN+rVV10": [24.6, 36.7, 44.3], "r²SCAN": [25.0, 38.7, 46.3], "PBEsol": [26.1, 39.9, 50.6], "LDA": [24.9, 36.0, 42.8]}, "mean_optical_permittivity": {"r²SCAN+rVV10": 4.91, "r²SCAN": 4.88, "PBEsol": 5.35, "LDA": 5.36}, "e33_C_per_m2": {"r²SCAN+rVV10": -0.55, "r²SCAN": -0.54, "PBEsol": -0.68, "LDA": -0.56}, "e31_C_per_m2": {"r²SCAN+rVV10": -1.64, "r²SCAN": -1.82, "PBEsol": -1.66, "LDA": -0.7}, "e32_C_per_m2": {"r²SCAN+rVV10": -1.65, "r²SCAN": -1.64, "PBEsol": -1.88, "LDA": -1.06}, "e15_C_per_m2": {"r²SCAN+rVV10": -0.11, "r²SCAN": -0.11, "PBEsol": -0.04, "LDA": 0.04}, "e24_C_per_m2": {"r²SCAN+rVV10": 0.77, "r²SCAN": 0.84, "PBEsol": 0.91, "LDA": 0.86}, "d33f_pm_per_V": {"r²SCAN+rVV10": -1.76, "r²SCAN": -2.51, "PBEsol": -3.0, "LDA": -1.93}, "C11_C22_C33_GPa": {"r²SCAN+rVV10": [204, 325, 322], "r²SCAN": [178, 313, 313], "PBEsol": [190, 306, 308], "LDA": [244, 346, 336]}, "C23_C13_C12_GPa": {"r²SCAN+rVV10": [115, 65, 58], "r²SCAN": [107, 55, 46], "PBEsol": [105, 57, 48], "LDA": [124, 80, 79]}, "C44_C55_C66_GPa": {"r²SCAN+rVV10": [60, 42, 60], "r²SCAN": [56, 28, 50], "PBEsol": [55, 33, 55], "LDA": [62, 49, 66]}, "gap_eV": {"r²SCAN+rVV10": 4.1, "r²SCAN": 4.16, "PBEsol": 3.64, "LDA": 3.58, "HSE06": 5.21}, "lattice_constants_A": {"r²SCAN+rVV10": [5.38, 5.243, 5.133], "r²SCAN": [5.401, 5.253, 5.152], "PBEsol": [5.362, 5.23, 5.12], "LDA": [5.308, 5.195, 5.073]}, "what_explains_them_in_r²SCAN+rVV10": {"angles_deg": [89.6, 90.0, 90.0], "volume_per_cation_site_A3": 36.2, "density_g_per_cm3": 5.88, "by_element": {"La": {"coordination": 7.2, "bond_A": 2.443, "bader_charge_e": 2.16, "mean_born_charge_e": 4.24, "shift_against_O_pm_per_MV_per_cm": 1.65, "shift_against_O_pm_per_percent_of_strain": -1.17}, "Zr": {"coordination": 6.3, "bond_A": 2.151, "bader_charge_e": 2.68, "mean_born_charge_e": 5.33, "shift_against_O_pm_per_MV_per_cm": 1.9, "shift_against_O_pm_per_percent_of_strain": -0.43}, "O": {"coordination": 3.2, "bond_A": 2.168, "bader_charge_e": -1.35, "mean_born_charge_e": -2.68}}, "mean_stress_in_the_plane_GPa": 6.7, "anions'_mean_polar_shift_A": 0.164, "vacancies'_and_guest_anions'_sites": [{"what": "anion vacancy", "bonded_sites": ["Zr", "Zr", "Zr"], "nearest_dopant_A": 3.5, "nearest_vacancy_A": 4.9}, {"what": "anion vacancy", "bonded_sites": ["Zr", "Zr", "Zr"], "nearest_dopant_A": 3.8, "nearest_vacancy_A": 4.9}], "effective_polar_frequency_per_cm": 235, "ions'_part_of_the_permittivity_33": {"linear": 39.4, "between fields of ±1 MV/cm": 39.2}, "with_the_ions_clamped": {"e33_C_per_m2": 0.38, "C33_GPa": 390}, "ions'_part_of_e33_C_per_m2": {"linear": -0.93, "between strains of ±0.5%": -0.94}}}, "tetragonal (P4₂/nmc)": {"orientation": "It has its fourfold axis in the film's plane.", "mean_static_permittivity": {"r²SCAN+rVV10": 31.3, "r²SCAN": 32.6, "PBEsol": 33.4, "LDA": 31.5}, "static_permittivity_normal_to_the_film": {"r²SCAN+rVV10": 36.0, "r²SCAN": 37.9, "PBEsol": 38.3, "LDA": 35.3}, "static_permittivity's_principal_values": {"r²SCAN+rVV10": [23.6, 32.1, 38.3], "r²SCAN": [23.6, 33.6, 40.4], "PBEsol": [25.1, 33.9, 41.2], "LDA": [24.5, 30.7, 39.4]}, "mean_optical_permittivity": {"r²SCAN+rVV10": 4.92, "r²SCAN": 4.88, "PBEsol": 5.36, "LDA": 5.36}, "gap_eV": {"r²SCAN+rVV10": 4.21, "r²SCAN": 4.24, "PBEsol": 3.74, "LDA": 3.7, "HSE06": 5.33}, "lattice_constants_A": {"r²SCAN+rVV10": [5.38, 5.243, 5.104], "r²SCAN": [5.401, 5.253, 5.12], "PBEsol": [5.362, 5.23, 5.091], "LDA": [5.308, 5.195, 5.048]}, "share_of_Hf_and_Zr_with_eight_bonds_of_those_that_vacancies_allow": {"r²SCAN+rVV10": 0.29, "r²SCAN": 0.29, "PBEsol": 0.29, "LDA": 0.29}, "what_explains_them_in_r²SCAN+rVV10": {"angles_deg": [89.1, 89.3, 90.0], "volume_per_cation_site_A3": 35.99, "density_g_per_cm3": 5.914, "by_element": {"La": {"coordination": 7.4, "bond_A": 2.459, "bader_charge_e": 2.16, "mean_born_charge_e": 4.24, "shift_against_O_pm_per_MV_per_cm": 1.24}, "Zr": {"coordination": 6.3, "bond_A": 2.151, "bader_charge_e": 2.68, "mean_born_charge_e": 5.33, "shift_against_O_pm_per_MV_per_cm": 1.37}, "O": {"coordination": 3.2, "bond_A": 2.167, "bader_charge_e": -1.35, "mean_born_charge_e": -2.68}}, "mean_stress_in_the_plane_GPa": 6.4, "anions'_mean_tetragonal_shift_along_a_b_c_A": [0.24, 0.01, 0.02], "vacancies'_and_guest_anions'_sites": [{"what": "anion vacancy", "bonded_sites": ["Zr", "Zr", "Zr", "Zr"], "nearest_dopant_A": 4.2, "nearest_vacancy_A": 6.1}, {"what": "anion vacancy", "bonded_sites": ["Zr", "Zr", "Zr", "Zr"], "nearest_dopant_A": 4.2, "nearest_vacancy_A": 6.1}], "effective_polar_frequency_per_cm": 252, "ions'_part_of_the_permittivity_33": {"linear": 31.0, "between fields of ±1 MV/cm": 31.2}}}, "monoclinic (P2₁/c)": {"orientation": "It has its long axis (when stress-free) in the film's plane and its twofold axis in the film's plane.", "mean_static_permittivity": {"r²SCAN+rVV10": 21.0, "r²SCAN": 21.5, "PBEsol": 21.7, "LDA": 20.3}, "static_permittivity_normal_to_the_film": {"r²SCAN+rVV10": 23.3, "r²SCAN": 24.0, "PBEsol": 24.2, "LDA": 22.6}, "static_permittivity's_principal_values": {"r²SCAN+rVV10": [18.2, 21.4, 23.4], "r²SCAN": [18.6, 21.9, 24.0], "PBEsol": [18.8, 22.1, 24.3], "LDA": [17.7, 20.7, 22.6]}, "mean_optical_permittivity": {"r²SCAN+rVV10": 4.77, "r²SCAN": 4.74, "PBEsol": 5.18, "LDA": 5.18}, "gap_eV": {"r²SCAN+rVV10": 4.03, "r²SCAN": 4.07, "PBEsol": 3.56, "LDA": 3.53, "HSE06": 5.11}, "lattice_constants_A": {"r²SCAN+rVV10": [5.38, 5.243, 5.22], "r²SCAN": [5.401, 5.253, 5.238], "PBEsol": [5.362, 5.23, 5.219], "LDA": [5.308, 5.195, 5.178]}, "what_explains_them_in_r²SCAN+rVV10": {"angles_deg": [89.9, 98.4, 90.0], "volume_per_cation_site_A3": 36.42, "density_g_per_cm3": 5.845, "by_element": {"La": {"coordination": 6.6, "bond_A": 2.397, "bader_charge_e": 2.15, "mean_born_charge_e": 4.3, "shift_against_O_pm_per_MV_per_cm": 0.87}, "Zr": {"coordination": 6.5, "bond_A": 2.138, "bader_charge_e": 2.67, "mean_born_charge_e": 5.25, "shift_against_O_pm_per_MV_per_cm": 0.72}, "O": {"coordination": 3.3, "bond_A": 2.152, "bader_charge_e": -1.34, "mean_born_charge_e": -2.65}}, "mean_stress_in_the_plane_GPa": -0.3, "vacancies'_and_guest_anions'_sites": [{"what": "anion vacancy", "bonded_sites": ["La", "Zr", "Zr"], "nearest_dopant_A": 2.1, "nearest_vacancy_A": 5.6}, {"what": "anion vacancy", "bonded_sites": ["Zr", "Zr", "Zr"], "nearest_dopant_A": 3.6, "nearest_vacancy_A": 5.6}], "effective_polar_frequency_per_cm": 320, "ions'_part_of_the_permittivity_33": {"linear": 18.4, "between fields of ±1 MV/cm": 18.5}}}}, "changes": {"from": "ZrO2 with La on 12.5% of the cation sites and compensating vacancies on 3.12% of the O sites, as a (001) film at 0% biaxial strain", "the polar phase's static permittivity normal to the film": {"r²SCAN+rVV10": 9.6, "r²SCAN": 10.3, "PBEsol": 12.3, "methods_agree_on_the_sign": "yes", "note": "In at least one method the other case's polar cell is far from its pure phase."}, "the polar phase's e33, in C/m²": {"r²SCAN+rVV10": -0.19, "r²SCAN": -0.18, "PBEsol": -0.53, "methods_agree_on_the_sign": "yes", "note": "In at least one method the other case's polar cell is far from its pure phase."}, "the polar phase's d33 with its plane clamped, in pm/V": {"r²SCAN+rVV10": -0.73, "r²SCAN": -1.48, "PBEsol": -2.5, "methods_agree_on_the_sign": "yes", "note": "In at least one method the other case's polar cell is far from its pure phase."}, "the tetragonal phase's static permittivity normal to the film, with its fourfold axis in the film's plane": {"r²SCAN+rVV10": -45.9, "r²SCAN": -1.8, "PBEsol": -11.7, "LDA": -2.1, "methods_agree_on_the_sign": "yes", "note": "In at least one method the other case's tetragonal cell is far from its pure phase."}}, "r²SCAN+rVV10_structure_of_the_polar_phase": {"cell_A": [[10.76, 0.0, 0.0], [0.0, 10.486, 0.0], [-0.002, 0.073, 10.266]], "fractional_positions": {"La": "0.0055 0.0066 0.9994; 0.7517 0.4941 0.7364; 0.5011 0.4989 0.4954; 0.5015 0.2425 0.2524", "Zr": "0.9814 0.9924 0.5070; 0.0102 0.7575 0.7505; 0.0157 0.7563 0.2417; 0.9853 0.4954 0.9923; 0.9902 0.4996 0.4860; 0.0136 0.2621 0.7434; 0.9985 0.2665 0.2441; 0.7642 0.9959 0.7548; 0.7651 0.0011 0.2467; 0.7406 0.7611 0.0062; 0.7317 0.7656 0.5005; 0.7620 0.4975 0.2468; 0.7357 0.2623 0.9975; 0.7610 0.2481 0.4804; 0.4967 0.9928 0.0099; 0.4626 0.9684 0.4992; 0.5207 0.7624 0.7662; 0.5116 0.7510 0.2492; 0.4858 0.4982 0.0022; 0.5006 0.2495 0.7626; 0.2677 0.9891 0.7630; 0.2604 0.9862 0.2385; 0.2360 0.7431 0.9884; 0.2252 0.7520 0.5075; 0.2632 0.4908 0.7512; 0.2572 0.4930 0.2502; 0.2433 0.2617 0.0112; 0.2541 0.2586 0.5187", "O": "0.8612 0.8604 0.8751; 0.8816 0.8553 0.6266; 0.8492 0.8801 0.3818; 0.8875 0.8611 0.1364; 0.9307 0.6008 0.8295; 0.8247 0.5973 0.5458; 0.9296 0.5984 0.3145; 0.8199 0.5994 0.0737; 0.8683 0.3490 0.8743; 0.9029 0.3568 0.6085; 0.8687 0.3713 0.3654; 0.8879 0.3728 0.1202; 0.9258 0.1033 0.8107; 0.8223 0.0926 0.5859; 0.9210 0.1228 0.3589; 0.8455 0.1301 0.1126; 0.6151 0.8957 0.8846; 0.6234 0.9163 0.6299; 0.5911 0.8716 0.3865; 0.6464 0.8854 0.1374; 0.6688 0.6658 0.8488; 0.5910 0.6695 0.6066; 0.6708 0.6494 0.3364; 0.5684 0.6560 0.0831; 0.5953 0.3792 0.8749; 0.6307 0.3062 0.6156; 0.6406 0.3815 0.3663; 0.6409 0.3960 0.1114; 0.6733 0.1491 0.8340; 0.6602 0.1176 0.3689; 0.6057 0.1316 0.0871; 0.3667 0.8595 0.8841; 0.3772 0.8564 0.6327; 0.3504 0.8528 0.3806; 0.3975 0.8750 0.1382; 0.4269 0.5969 0.8326; 0.3123 0.6038 0.5889; 0.4158 0.5976 0.3109; 0.3181 0.5968 0.0770; 0.3566 0.3562 0.8775; 0.3829 0.3563 0.6355; 0.3455 0.3662 0.3795; 0.3782 0.3730 0.1204; 0.4247 0.0950 0.8556; 0.3631 0.1113 0.6212; 0.3537 0.1009 0.3767; 0.3497 0.1110 0.1024; 0.1245 0.8752 0.8634; 0.1352 0.8941 0.6211; 0.1006 0.9004 0.3655; 0.1544 0.8664 0.1230; 0.1728 0.6427 0.8300; 0.0631 0.6574 0.5808; 0.1677 0.6430 0.3421; 0.0705 0.6489 0.0783; 0.1119 0.3827 0.8726; 0.1450 0.3916 0.6230; 0.1103 0.3663 0.3723; 0.1318 0.3873 0.1195; 0.1739 0.1366 0.8652; 0.0959 0.1478 0.5800; 0.1238 0.1347 0.1664"}}, "notes_on_the_results": {"doubts": ["In every method the polar cell lies 42 to 44% of the way from the pure phase to the tetragonal phase, so its piezoelectric constants can be far from an undistorted one's.", "The polar phase's softest strain has a modulus of 38 GPa in r²SCAN+rVV10, 25 GPa in r²SCAN, 30 GPa in PBEsol and 45 GPa in LDA, so the constants d that involve it are uncertain.", "In every method the tetragonal cell has distorted with the cell's own period, and only 29% of the Hf and Zr that could have eight bonds keep them. That can halve its permittivity."]}, "run_times": ["one phase's search with PET-MAD, and its r²SCAN+rVV10 relaxations in our DFT code, 3 runs (94 atoms): 1,568 to 2,652 s each on 4 vCPUs (AMD EPYC).", "one phase's search with PET-MAD, and its r²SCAN+rVV10 relaxations in our DFT code, 3 runs (94 atoms): 2,067 to 3,529 s each on 8 vCPUs (AMD EPYC).", "one phase's r²SCAN+rVV10 relaxations in our DFT code as a clamped film, with starts and steps from PET-MAD, 3 runs (94 atoms): 174 to 408 s each on 8 vCPUs (AMD EPYC).", "r²SCAN+rVV10 relaxations and responses to fields and strains, for 3 phases, in our DFT code (94 atoms): 2,956 s on 16 vCPUs (AMD EPYC).", "the phases relaxed again in r²SCAN, in our DFT code, with steps from PET-MAD (94 atoms): 991 s on 8 vCPUs (Intel Xeon).", "r²SCAN relaxations and responses to fields and strains, for 3 phases, in our DFT code (94 atoms): 1,480 s on 16 vCPUs (AMD EPYC).", "the phases relaxed again in PBEsol, in our DFT code, with steps from PET-MAD (94 atoms): 212 s on 8 vCPUs (AMD EPYC).", "PBEsol relaxations and responses to fields and strains, for 3 phases, in our DFT code (94 atoms): 1,592 s on 16 vCPUs (Intel Xeon).", "the phases relaxed again in LDA, in our DFT code, with steps from PET-MAD (94 atoms): 874 s on 8 vCPUs (Intel Xeon).", "LDA relaxations and responses to fields and strains, for 3 phases, in our DFT code (94 atoms): 1,034 s on 16 vCPUs (AMD EPYC).", "HSE06 single points in our DFT code, with a search for lower electronic states (94 atoms): 26 s on one H100."]}